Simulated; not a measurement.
{"formula": "HfO2", "space_group": "P2_1/c", "property": "the gap and the moments in HISS, a hybrid with two range separations", "method": {"name": "a middle-range hybrid, starting from the crystal as relaxed in r²SCAN", "program": "dft", "run_in": "HISS", "in_general": "HISS has exact exchange only at middle range (Lucero et al., 2012). Spin–orbit coupling and zero-point motion are left out. Allowing for those, in our tests it usually beat HSE06 in main-group semiconductors above 1.5 eV (tetrahedral ones mostly within 0.3), copper and silver halides, and wide-gap ionic crystals, though there it stays too narrow. Narrower gaps were too wide, and transition-metal oxides' by up to 3 eV. The DFT code gives the levels and the moments, and our own scripts find the band edges among them.", "caveats": ["The authors of HISS fitted its three parameters partly to the band gaps of a small set of solids, and this crystal may have been among them."]}, "notes": ["The DFT code calculated the crystal as relaxed in r²SCAN, with no atom moved, in HISS, which has exact exchange only at middle range, on PBE: at most 36%, where two electrons are 0.8 Å apart, and none where they meet or are far apart."], "structure": {"cell": {"a": 5.114, "b": 5.181, "c": 5.296, "beta": 99.49}, "sites": [["Hf", "4e", 0.2238, 0.0419, 0.2919], ["O", "4e", 0.0521, 0.7424, 0.5214], ["O", "4e", 0.4302, 0.1665, 0.6558]], "relaxed_in": "r²SCAN", "starting_structure": "a measured one from the Crystallography Open Database"}, "values": {"band_gap_by_HISS_in_eV": 6.52, "excess_of_the_least_direct_gap_over_the_band_gap_by_HISS_in_eV": 0.08}, "notes_on_the_results": {"notes": ["Band gap (HISS): 6.52 eV, indirect, from Γ to the zone-boundary point k = (0.5, 0, 0). The least direct gap is 6.59 eV, at a point near k = (0.45, 0, 0.13). r²SCAN's own gap is 4.59 eV, and its least direct gap is 4.66 eV. Here k is in the reciprocal axes of the conventional cell."]}, "run_times": {"this_calculation": ["HISS single point with band energies (12 atoms, 40 k-points, bands at 5 k-points): 39 s on 16 vCPUs (AMD EPYC)."]}}